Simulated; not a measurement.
{"formula": "YNi2B2C", "space_group": "I4/mmm", "property": "vacancy", "of": {"defect": "Y vacancy", "charge": 0}, "method": {"name": "r²SCAN supercell, relaxed in a fixed cell", "program": "dft", "known_error": "In 25 pure metals the vacancy's energy was 0.3 eV from the measured one on average and up to 1.1 eV off; no alloy or metallic compound was checked, and of magnetic compounds only two oxides, whose O vacancies were 0.3 and 0.9 eV too high."}, "notes": ["It is in a supercell of 72 atoms that repeats every 10.0 Å.", "In the compound the chemical potential of Y is at most its element's, and wherever it is lower, the vacancy costs less by as much."], "values": {"formation_energy_with_its_atom_put_in_its_element_eV": 4.64, "the_same_with_no_atom_moved_eV": 4.8, "element_as": "hcp Y (space group P6_3/mmc, ferromagnetic in r²SCAN, unlike the real metal; the moments lower it by about 40 meV per atom)", "change_of_net_moment_muB": 0.0}, "structure": {"cell": {"a": 3.519, "c": 10.404}, "sites": [["Y", "2a", 0, 0, 0], ["Ni", "4d", 0, 0.5, 0.25], ["B", "4e", 0, 0, 0.3565], ["C", "2b", 0, 0, 0.5]], "relaxed_in": "r²SCAN", "starting_structure": "a calculated one from the Materials Project"}, "ground_state": {"method": "r²SCAN", "program": "dft", "energy_above_hull_meV_per_atom": 0, "magnetic_order": "none"}, "notes_on_the_results": {"notes": ["Relaxing moves the nearest atoms: 4 C by under 0.01 Å on average; 8 B by 0.01 Å outwards on average.", "A learned potential (PET-OMat) gave DFT its first guess, and found no other low minimum by pushing the atoms around this vacancy."]}, "run_times": {"this_property": ["The learned potential PET-OMat, relaxations of a supercell with a vacancy (71 atoms, 1 defect position): 56 s on 16 vCPUs (AMD EPYC).", "r²SCAN relaxation in a fixed cell, 2 runs (3×3×3 k-mesh, 4 steps): 66 s (71 atoms) and 3.1 min (72 atoms) on 16 vCPUs (AMD EPYC).", "r²SCAN single point, 5 runs: from 27 s (71 atoms, 3×3×3 k-mesh) to 4.4 min (71 atoms, 3×3×3 k-mesh, spin-polarised) on 16 vCPUs, summing to 11 min.", "r²SCAN single point (6 atoms, 324 k-points): 6 s on 4 vCPUs (Intel Xeon).", "Together these used 4.4 vCPU-hours.", "Its runs, timed or not, include those on the perfect crystal, but not any shared ones behind its element's energy."]}}